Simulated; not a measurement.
{"formula": "KHfO(AsO4)", "space_group": "C2/c", "property": "Bader charges", "method": {"name": "r²SCAN, with Bader's analysis of the density", "program": "our DFT code", "known_error": "In our tests on over 100 crystals, our DFT code's and VASP's mean charges of an element differed by 0.01 e in the median, and by about 0.3 e at most, in perchlorates, where our DFT code's match a calculation with all the electrons."}, "notes": ["Sites are numbered by element in the order of the structure's list, and are given only where an element's atoms differ by 0.05 e or more.", "A Bader charge is not an oxidation state: in a salt it's usually smaller, and in an alloy it also counts how the atoms share the space.", "Our own script averages the atoms' charges, and gives any maximum of the density on a bond between two like atoms of a non-metal or metalloid to those atoms.", "The values leave out spin–orbit coupling.", "The remaining notes are on the crystal's structure and ground state.", "The gap in r²SCAN is typically 20 to 30% too narrow, by our tests."], "caution": "The crystal's structure or ground state is in some doubt; see the notes after the results.", "structure": {"cell": {"a": 7.143, "b": 9.375, "c": 7.598, "beta": 115.45}, "sites": [["K", "4e", 0, 0.3301, 0.25], ["Hf", "4a", 0, 0, 0], ["As", "4e", 0, 0.6867, 0.25], ["O", "4e", 0, 0.0621, 0.25], ["O", "8f", 0.0882, 0.2107, 0.6179], ["O", "8f", 0.1892, 0.4217, 0.9031]], "relaxed_in": "r²SCAN", "starting_structure": "a calculated one from the Alexandria database"}, "values": {"mean_charges_e": {"K": 0.86, "Hf": 2.76, "As": 2.87, "O": -1.3}, "charges_of_unlike_sites_e": {"O1": -1.34, "O2": -1.28, "O3": -1.29}, "mean_basin_volumes_Å3": {"K": 17.8, "Hf": 10.2, "As": 7.7, "O": 15.8}}, "ground_state": {"method": "r²SCAN", "program": "our DFT code", "energy_above_hull_meV_per_atom": 35, "magnetic_order": "none"}, "notes_on_the_results": {"notes": ["The remaining notes are on the crystal's structure and ground state.", "The crystal lies 35 meV per atom above another structure of this formula, one built by analogy with a form of KTiAsO₅, in space group Pna2_1."]}, "run_times": {"this_property": ["Our DFT code, r²SCAN single point with Bader charges (16 atoms, 180 k-points): 5 s on 16 vCPUs (AMD EPYC)."]}}